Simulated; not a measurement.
{"formula": "Cd3ZnO4", "space_group": "Cmmm", "property": "Seebeck coefficient against doping and temperature", "of": {"carriers": "holes"}, "method": {"name": "Boltzmann equation at a constant relaxation time, on HSE06's bands with spin–orbit coupling, as our own script fitted them to its levels and r²SCAN's", "program": "The DFT code and BoltzTraP2 26.3.1", "known_error": "In our tests on five undoped semimetals at 300 K, it had the wrong sign in two, and missed the measured coefficients by 8 to 79 μV/K, while it gave another, Fe₂VAl, a false gap of about 1 eV. In later tests with the DFT code on ScAs and WSi₂, whose bands overlap by over 1 eV, it had the right signs, and missed their small coefficients by up to 7 μV/K. In our tests on 16 doped crystals with gaps under 1 eV in r²SCAN, it missed 66 measured coefficients by 20 μV/K in the median, and nine in ten by under 70."}, "notes": ["BoltzTraP2 interpolated the bands from 490 k-points that symmetry leaves distinct, and misses further points near the edges by about 1 meV.", "Each mass is that of one parabolic band with as many holes and the same conductivity or Seebeck coefficient. Those are of the holes alone, and count the undoped crystal's own among them.", "The values without an axis are for grains of all orientations side by side.", "While one sign of carrier conducts, the coefficient depends on how the relaxation time changes with energy, and not on its length. The second set of values has scattering in proportion to the density of states, which in doped crystals missed measurements by more, nearly always falling short, and sometimes had the wrong sign.", "Doping only moves the Fermi level in the static crystal's bands, which is crude at 10²¹ per cm³. Phonon drag and polarons are left out, and whether the crystal can be so doped or so heated isn't calculated.", "The remaining notes are on the crystal's structure and ground state.", "The gap of an oxide of Zn, Cd, In or tetravalent Sn in r²SCAN is often half the real one."], "caution": "Some of these results are doubtful; see the notes after them.", "values": {"net_doping_per_cm3": [1e+18, 1e+19, 1e+20, 1e+21], "seebeck_coefficient_microvolt_per_K": {"300 K": [608, 411, 230, 101], "600 K": [736, 539, 344, 171], "900 K": [536, 597, 404, 216]}, "seebeck_coefficient_with_scattering_by_density_of_states_microvolt_per_K": {"300 K": [503, 308, 136, 49], "600 K": [620, 437, 248, 107], "900 K": [-543, 330, 320, 155]}, "seebeck_coefficient_by_axis_microvolt_per_K": {"a": {"300 K": [626, 430, 251, 119], "600 K": [765, 567, 372, 193], "900 K": [485, 622, 429, 237]}, "b": {"300 K": [597, 401, 218, 86], "600 K": [713, 515, 321, 148], "900 K": [587, 572, 378, 192]}, "c": {"300 K": [627, 431, 252, 120], "600 K": [766, 568, 373, 194], "900 K": [496, 621, 428, 236]}}, "conductivity_over_relaxation_time_1e18_per_ohm_m_s": {"300 K": [0.035, 0.35, 3.4, 32], "600 K": [0.032, 0.32, 3.2, 30], "900 K": [0.038, 0.3, 3.0, 29]}, "conductivity_over_relaxation_time_by_axis_1e18_per_ohm_m_s": {"a": {"300 K": [0.019, 0.19, 1.9, 21], "600 K": [0.021, 0.21, 2.1, 22], "900 K": [0.03, 0.22, 2.2, 23]}, "b": {"300 K": [0.067, 0.67, 6.5, 51], "600 K": [0.053, 0.53, 5.2, 45], "900 K": [0.053, 0.44, 4.4, 40]}, "c": {"300 K": [0.019, 0.19, 1.9, 22], "600 K": [0.022, 0.22, 2.2, 23], "900 K": [0.031, 0.23, 2.3, 24]}}, "undoped_seebeck_coefficient_microvolt_per_K": {"600 K": -452, "900 K": -287}, "undoped_seebeck_coefficient_with_scattering_by_density_of_states_microvolt_per_K": {"600 K": -754, "900 K": -492}, "undoped_seebeck_coefficient_by_axis_microvolt_per_K": {"a": {"600 K": -560, "900 K": -341}, "b": {"600 K": -279, "900 K": -196}, "c": {"600 K": -550, "900 K": -334}}, "undoped_conductivity_over_relaxation_time_1e18_per_ohm_m_s": {"600 K": 0.00098, "900 K": 0.038}, "undoped_conductivity_over_relaxation_time_by_axis_1e18_per_ohm_m_s": {"a": {"600 K": 0.00093, "900 K": 0.036}, "b": {"600 K": 0.0011, "900 K": 0.041}, "c": {"600 K": 0.00092, "900 K": 0.036}}, "undoped_carriers_of_each_sign_per_cm3": {"600 K": 5600000000000000.0, "900 K": 2.2e+17}, "fermi_level_below_the_valence_band_top_eV": {"300 K": [-0.11, -0.05, 0.02, 0.13], "600 K": [-0.29, -0.17, -0.05, 0.11], "900 K": [-0.49, -0.32, -0.14, 0.06]}, "conductivity_mass_in_electron_masses": {"300 K": [0.8, 0.81, 0.82, 0.89], "600 K": [0.88, 0.88, 0.89, 0.93], "900 K": [0.94, 0.94, 0.95, 0.98]}, "seebeck_mass_in_electron_masses": {"300 K": [2.4, 2.5, 2.7, 3.7], "600 K": [3.3, 3.3, 3.4, 3.7], "900 K": [3.5, 3.5, 3.6, 3.7]}, "highest_power_factor_over_relaxation_time_1e10_W_per_m_K2_s": {"300 K": 32, "600 K": 88, "900 K": 130}, "doping_at_that_power_factor_per_cm3": {"300 K": 1e+21, "600 K": 1e+21, "900 K": 1e+21}, "seebeck_coefficient_at_that_power_factor_microvolt_per_K": {"300 K": 101, "600 K": 171, "900 K": 216}, "gap_of_these_bands_eV": 0.92}, "structure": {"cell": {"a": 6.528, "b": 9.164, "c": 3.277}, "sites": [["Cd", "2a", 0, 0, 0], ["Cd", "4f", 0.25, 0.25, 0.5], ["Zn", "2b", 0.5, 0, 0], ["O", "4h", 0.2558, 0, 0.5], ["O", "4i", 0, 0.272, 0]], "relaxed_in": "r²SCAN", "starting_structure": "a calculated one from the Alexandria database"}, "ground_state": {"method": "r²SCAN", "program": "dft", "energy_above_hull_meV_per_atom": 71, "magnetic_order": "none"}, "notes_on_the_results": {"notes": ["The bands are r²SCAN's, corrected by a fit to HSE06's own levels at 46 k-points. Near the edges the fit misses a point that is left out of it by about 2 meV, on average.", "The bands have a gap of 0.92 eV, against a gap of 0.10 eV in r²SCAN with spin–orbit coupling. HSE06 was made self-consistent on a thin k-mesh, which can widen a narrow gap by about 0.05 eV.", "Within 0.3 eV of their top, the valence bands have maxima at the zone-boundary point k = (0, 1, 0.5) (one valley), at Γ (one valley), at Γ (one valley, 0.14 eV lower) and at the zone-boundary point k = (0, 1, 0.5) (one valley, 0.15 eV lower). Here k is in the reciprocal axes of the conventional cell. Valleys with a barrier of under 15 meV between them count as one.", "The undoped crystal's own electrons and holes change the coefficient by 10 μV/K or more up to 10¹⁸ per cm³ at 900 K, and the second set's often at heavier doping and lower temperature too. Those values hang on the gap, and on giving electrons and holes the same relaxation time.", "The undoped values hang on the gap, and the coefficient above all on the assumption that electrons and holes have the same relaxation time. At 600 K they hold only for a perfect crystal, since a real one's defects can outnumber so few carriers. At 600 K the coefficient can be tens of μV/K off, since the sums count no state over 18 kT from the Fermi level. At 300 K the gap is too wide for the sums to give them.", "The highest power factor is sought among the dopings of 10¹⁷ to 10²¹ per cm³ that give the coefficient the carriers' own sign, and leave the Fermi level within 0.5 eV of the gap. At 300, 600 and 900 K it is still rising at one of those limits.", "The remaining notes are on the crystal's structure and ground state.", "Another structure of this formula, one from Alexandria in space group Pmn2_1, lies 9 meV per atom below the crystal."]}, "run_times": {"this_property": ["r²SCAN+SOC single point with band energies, 8 runs (8 atoms, 225 k-points): from 5 s (bands at 4 k-points) to 21 s (bands at 91 k-points) on 16 vCPUs, summing to 96 s.", "Gaussian-process model of a hybrid's correction to the bands, 3 runs: 1 to 2 s each on 4 vCPUs (AMD EPYC), summing to 4 s.", "HSE06+SOC single point with band energies, 2 runs (8 atoms, 45 k-points, light settings): 27 s (bands at 15 k-points) and 67 s (bands at 19 k-points) on 16 vCPUs.", "BoltzTraP2, band interpolation and Boltzmann transport (8 atoms, 6 bands, 490 irreducible k-points): 25 s on 4 vCPUs (AMD EPYC).", "BoltzTraP2, band interpolation and search for valleys (8 atoms, 6 bands, 490 irreducible k-points): 24 s on 4 vCPUs (AMD EPYC).", "Together these used 54 vCPU-minutes."]}}